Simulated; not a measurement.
{"material": "amorphous SiO₂/largely crystalline HfO₂ with an oxide layer of 50% P and 50% Yb, at 3.6×10¹⁴ cations/cm²", "family": "thinner and thicker dipole layers between amorphous silica and largely crystalline hafnia", "design": {"dopant": "P", "codopant": "Yb", "share": 50, "cations": 4}, "added_cations_1e14_per_cm2": {"P": 1.81, "Yb": 1.81}, "method": "Learned potentials made this structure. NEP89 quenched the two films, and PET-MAD relaxed them, and then, with every mass set to 25 u, melted the middle of the stack at 5000 K, held it at 3200 K for 4.5 ps, cooled it to 1400 K in 9 ps and then to 100 K, and relaxed it. r²SCAN in VASP at 420 eV (PAW, Γ point, dipole correction) then relaxed it for up to 12 steps, towards 0.12 eV/Å. Atoms tagged 0 stayed where the potentials put them, and those tagged 2 moved as one body. A threshold shift is the vacuum step of a blank, which is the same stack with a layer of HfO₂, less this stack's. The learned potential is poor for open 4f shells, so it melted Lu in place of Yb, and only the DFT relaxation tells the two apart. There Yb is trivalent, with its 4f electrons held in the core, so their levels are left out of the gap. In trials with P alone, at eight cations a cell, no chain of bonds joined the silica to the hafnia in 3 of 16 cells. The shift of such a cell is that of two separate faces with the oxide between them, and not of a bonded gate stack. Our DFT code has no PAW file of Eu, Gd or Yb with 4f in the core, so VASP calculated these cells. The undoped ones are our DFT code's. The blank's layer has as many cations as this one. What HSE06 adds to the blank is taken from a blank with eight. No cell was tested for whether bonds still join the silica to the hafnia.", "check_against_measurements": "At this dose the method failed its check. With La, Al and Y, mean shifts from the blank were 0.165 V off, where predicting no shift gives 0.166, though the three came out in the measured order. From the stack with no layer, which wasn't the check's zero, they were 0.05 V off. The measured values were interpolated or scaled from other doses, and the other elements and quantities are unchecked at this one. No measured shift was compared for P. No measured shift was compared for Yb.", "limits": "There is no silicon channel, gate metal or fixed charge, and the layer was put at the interface by hand. The potentials have no explicit long-range electrostatics. PET-MAD's energies favour large dipoles more than r²SCAN's do, so it probably exaggerates differences between layers. The slab's free faces can set its gap. The melt's height is fixed by an assumed volume for each oxide, which the added thickness mostly repeats.", "note": "This is one small glass. Its step scatters from glass to glass by 0.6 to 1.2 V, depending on the layer, so only the mean of many is a prediction. A state's shares are of its weight inside VASP's PAW spheres, and another division would give other shares.", "zero_of_the_shifts": "The blank only adds HfO₂ to HfO₂, which should shift nothing, yet its vacuum step lies 0.21 ± 0.05 V from that of the stack with no layer, for an unknown cause. So the zero of these shifts is unsure by about that much, and those from the blank were mostly more negative than the measured ones. This layer's mean shift is negative from the blank and positive from the stack with no layer, so the calculation doesn't show which way it moves a threshold.", "threshold_shift_of_all_cells_V": {"mean": -0.205, "standard_error": 0.078, "cells": 126, "mean_from_the_stack_with_no_layer": 0.014}, "r2SCAN": {"vacuum_step_hafnia_less_silica_eV": -0.019, "slab_gap_eV": 3.984, "highest_filled_state_shares": {"O": 0.94, "Si": 0.0, "Hf": 0.06, "P": 0.0, "Yb": 0.0}, "lowest_empty_state_shares": {"O": 0.35, "Si": 0.14, "Hf": 0.45, "P": 0.0, "Yb": 0.05}, "threshold_shift_V": -0.658, "largest_force_left_eV_per_angstrom": 0.109, "dopants": {"P": {"effective_coordination_number": 3.98, "oxygen_bond_angstrom": 1.541, "share_of_its_oxygens_on_Si": 0.25, "share_of_its_oxygens_on_Hf": 0.62}, "Yb": {"effective_coordination_number": 4.72, "oxygen_bond_angstrom": 2.187, "share_of_its_oxygens_on_Si": 0.11, "share_of_its_oxygens_on_Hf": 0.78}}, "Si_O_Si_bridges": 42, "oxygens_on_one_Si": 12, "O_O_bonds": 0}, "structure_from_the_learned_potentials": {"cell_angstrom": [10.5, 10.5, 28.0], "elements": "O Si O Si O O O O O O Si O Si O O O O Si O Si O O O Si O O Si O O O O Si Si Si O O Si O Si O O O O O O O Si Si Si O Si O Si Si O Si O O O O Si O Si Si O O O O O O Si O O Hf O O O O O O O Hf O O Hf O O Hf Hf Hf Hf O O O O O Hf O O O O O Hf O Hf Hf Hf O Hf O Hf Hf O O O Hf O Hf Hf O O O O Hf O O O O O O Hf O O Hf O O Hf O O Hf Hf O O O O O P O O Yb O Yb P O O O", "tags": "100011000101101101011011100110011111000111001110001001111000010000000100112112122211122211122211212112212121122112112112212212222112221121122211111111111111", "positions_angstrom": [[1.639, 3.264, 10.112], [8.499, 0.38, 6.376], [6.005, 5.307, 7.968], [9.253, 5.872, 6.911], [5.844, 2.164, 11.882], [6.911, 3.841, 9.93], [2.183, 1.842, 8.157], [8.112, 10.235, 7.819], [0.698, 2.908, 6.237], [5.916, 9.07, 9.342], [9.8, 2.844, 7.084], [8.162, 6.001, 10.543], [1.042, 1.96, 9.278], [5.594, 0.103, 7.35], [2.442, 5.68, 10.566], [8.382, 4.071, 12.217], [1.512, 9.627, 7.826], [7.889, 8.926, 11.927], [10.091, 1.973, 8.42], [9.043, 7.125, 9.791], [4.251, 4.006, 9.554], [7.318, 10.379, 5.364], [6.7, 1.05, 9.627], [2.975, 4.097, 10.528], [7.187, 2.365, 14.142], [7.854, 5.862, 6.079], [1.434, 7.113, 6.062], [10.256, 3.98, 17.98], [3.123, 8.602, 9.694], [1.994, 0.681, 5.796], [9.397, 4.352, 7.45], [1.094, 6.41, 11.237], [9.633, 4.802, 13.001], [0.712, 0.906, 11.957], [0.229, 5.23, 11.912], [4.615, 0.071, 10.919], [5.011, 2.874, 6.161], [5.503, 6.865, 5.861], [4.252, 7.87, 5.869], [9.105, 5.986, 13.939], [4.652, 8.088, 11.637], [0.986, 0.762, 10.364], [9.069, 6.907, 8.175], [4.816, 9.271, 5.153], [0.126, 7.155, 10.204], [6.899, 7.972, 12.784], [7.304, 4.789, 11.194], [2.5, 8.381, 8.217], [2.096, 2.129, 6.552], [8.59, 2.023, 6.354], [4.572, 9.063, 10.312], [5.71, 4.23, 5.58], [5.738, 3.947, 8.845], [5.347, 8.375, 13.169], [5.175, 9.78, 13.874], [6.071, 0.819, 11.115], [8.414, 8.488, 10.446], [1.685, 7.072, 7.682], [0.053, 6.23, 5.943], [9.991, 10.393, 6.07], [1.025, 9.971, 6.296], [3.504, 4.017, 12.095], [6.66, 10.376, 8.532], [6.28, 5.552, 6.368], [3.852, 8.416, 7.336], [5.303, 1.534, 5.279], [3.381, 3.003, 6.127], [5.571, 2.79, 7.706], [1.128, 8.597, 5.467], [1.86, 7.274, 12.35], [5.718, 0.02, 5.727], [2.946, 6.941, 5.376], [1.324, 5.574, 19.198], [7.161, 3.236, 16.206], [6.437, 9.17, 21.027], [4.566, 7.198, 13.969], [8.801, 7.784, 18.563], [6.435, 3.924, 21.028], [9.671, 1.308, 12.178], [8.188, 3.598, 22.839], [8.187, 8.849, 22.84], [4.685, 5.038, 21.322], [0.05, 6.687, 16.77], [3.076, 9.832, 16.166], [0.255, 2.326, 17.198], [9.936, 9.172, 21.024], [1.194, 1.155, 22.787], [8.186, 10.287, 21.314], [8.926, 6.845, 15.711], [2.982, 6.526, 18.694], [5.886, 1.246, 18.393], [9.939, 1.197, 20.833], [4.688, 1.155, 22.786], [2.933, 3.925, 21.029], [7.407, 9.958, 18.438], [2.482, 5.226, 14.125], [4.688, 10.286, 21.315], [6.417, 3.354, 18.077], [1.184, 3.596, 22.847], [1.159, 0.853, 18.245], [7.176, 10.36, 11.855], [6.436, 6.448, 20.837], [2.936, 7.702, 22.418], [6.438, 1.28, 16.468], [2.936, 2.449, 22.414], [2.178, 3.251, 14.068], [9.937, 2.451, 22.415], [1.546, 2.599, 15.791], [9.077, 1.947, 13.971], [1.182, 8.849, 22.841], [1.186, 5.036, 21.321], [9.956, 5.869, 18.588], [5.924, 4.291, 15.13], [2.939, 1.202, 20.827], [9.067, 2.33, 16.047], [2.908, 10.429, 18.093], [4.682, 3.596, 22.842], [5.552, 3.444, 13.362], [3.456, 6.14, 12.734], [9.939, 3.921, 21.028], [8.179, 1.159, 22.784], [2.312, 8.413, 18.257], [1.192, 6.408, 22.791], [1.185, 10.288, 21.314], [1.693, 1.908, 12.696], [2.941, 6.452, 20.834], [2.935, 9.176, 21.032], [9.936, 6.447, 20.837], [8.188, 6.407, 22.792], [4.131, 1.447, 17.445], [6.507, 5.582, 18.481], [6.434, 1.198, 20.828], [4.688, 8.845, 22.84], [6.437, 7.699, 22.419], [3.092, 6.316, 16.795], [7.874, 5.468, 16.72], [9.937, 7.704, 22.416], [4.645, 5.395, 19.144], [4.672, 10.296, 19.197], [6.434, 2.45, 22.412], [8.188, 5.037, 21.319], [4.686, 6.405, 22.796], [9.804, 0.129, 14.61], [8.205, 5.119, 19.291], [0.917, 9.941, 12.776], [7.928, 8.506, 16.357], [7.622, 8.526, 17.91], [5.991, 5.076, 12.11], [9.201, 8.881, 12.903], [4.61, 0.669, 15.36], [4.026, 2.431, 14.282], [2.043, 7.895, 16.106], [10.333, 9.456, 13.782], [6.368, 7.604, 18.089], [0.282, 8.354, 14.716], [10.295, 3.594, 13.87]]}, "structure_after_r2SCAN": {"cell_angstrom": [10.5, 10.5, 28.0], "elements": "O Si O Si O O O O O O Si O Si O O O O Si O Si O O O Si O O Si O O O O Si Si Si O O Si O Si O O O O O O O Si Si Si O Si O Si Si O Si O O O O Si O Si Si O O O O O O Si O O Hf O O O O O O O Hf O O Hf O O Hf Hf Hf Hf O O O O O Hf O O O O O Hf O Hf Hf Hf O Hf O Hf Hf O O O Hf O Hf Hf O O O O Hf O O O O O O Hf O O Hf O O Hf O O Hf Hf O O O O O P O O Yb O Yb P O O O", "tags": "100011000101101101011011100110011111000111001110001001111000010000000100112112122211122211122211212112212121122112112112212212222112221121122211111111111111", "positions_angstrom": [[1.621, 3.278, 10.086], [8.499, 0.38, 6.376], [6.005, 5.307, 7.968], [9.253, 5.872, 6.911], [5.864, 2.151, 11.893], [6.92, 3.841, 9.915], [2.183, 1.842, 8.157], [8.112, 10.235, 7.819], [0.698, 2.908, 6.237], [5.924, 9.052, 9.312], [9.8, 2.844, 7.084], [8.178, 6.002, 10.533], [1.042, 1.954, 9.28], [5.594, 0.103, 7.35], [2.45, 5.703, 10.473], [8.478, 4.028, 12.133], [1.512, 9.627, 7.826], [7.947, 8.931, 11.926], [10.091, 1.973, 8.42], [9.05, 7.136, 9.79], [4.25, 4.018, 9.527], [7.318, 10.379, 5.364], [6.696, 1.039, 9.633], [2.961, 4.118, 10.486], [7.327, 2.368, 14.096], [7.854, 5.862, 6.079], [1.434, 7.113, 6.062], [10.393, 3.819, 17.902], [3.14, 8.594, 9.688], [1.994, 0.681, 5.796], [9.397, 4.352, 7.45], [1.131, 6.431, 11.195], [9.712, 4.744, 12.95], [0.806, 0.857, 11.946], [0.293, 5.234, 11.873], [4.656, 0.026, 10.942], [5.011, 2.874, 6.161], [5.503, 6.865, 5.861], [4.252, 7.87, 5.869], [9.158, 5.895, 13.914], [4.705, 8.02, 11.603], [1.036, 0.739, 10.341], [9.069, 6.907, 8.175], [4.816, 9.271, 5.153], [0.135, 7.179, 10.191], [6.961, 7.963, 12.769], [7.357, 4.765, 11.184], [2.5, 8.381, 8.217], [2.096, 2.129, 6.552], [8.59, 2.023, 6.354], [4.598, 9.03, 10.309], [5.71, 4.23, 5.58], [5.738, 3.947, 8.845], [5.396, 8.306, 13.144], [5.18, 9.716, 13.826], [6.1, 0.801, 11.138], [8.418, 8.499, 10.424], [1.685, 7.072, 7.682], [0.053, 6.23, 5.943], [9.991, 10.393, 6.07], [1.025, 9.971, 6.296], [3.486, 4.045, 12.043], [6.66, 10.376, 8.532], [6.28, 5.552, 6.368], [3.852, 8.416, 7.336], [5.303, 1.534, 5.279], [3.381, 3.003, 6.127], [5.571, 2.79, 7.706], [1.128, 8.597, 5.467], [1.923, 7.278, 12.3], [5.718, 0.02, 5.727], [2.946, 6.941, 5.376], [1.432, 5.399, 19.123], [7.247, 3.083, 16.208], [6.548, 8.947, 20.942], [4.638, 7.104, 13.928], [8.807, 7.579, 18.386], [6.546, 3.7, 20.943], [9.769, 1.256, 12.194], [8.299, 3.374, 22.754], [8.298, 8.625, 22.755], [4.796, 4.814, 21.237], [0.141, 6.551, 16.713], [3.119, 9.692, 16.121], [0.388, 2.168, 17.138], [10.047, 8.948, 20.938], [1.305, 0.932, 22.702], [8.297, 10.063, 21.228], [8.98, 6.679, 15.706], [3.099, 6.335, 18.636], [5.969, 1.045, 18.318], [10.05, 0.974, 20.747], [4.799, 0.932, 22.701], [3.044, 3.701, 20.944], [7.405, 9.752, 18.28], [2.505, 5.213, 14.091], [4.799, 10.062, 21.229], [6.539, 3.14, 18.072], [1.295, 3.372, 22.762], [1.258, 0.688, 18.164], [7.235, 10.368, 11.864], [6.548, 6.224, 20.752], [3.047, 7.478, 22.333], [6.472, 1.159, 16.369], [3.047, 2.225, 22.329], [2.256, 3.227, 14.017], [10.048, 2.228, 22.33], [1.632, 2.466, 15.694], [9.198, 1.885, 13.986], [1.293, 8.625, 22.756], [1.297, 4.812, 21.236], [10.071, 5.684, 18.52], [5.984, 4.173, 15.206], [3.05, 0.978, 20.741], [9.174, 2.213, 16.028], [2.998, 10.24, 18.058], [4.793, 3.372, 22.757], [5.678, 3.412, 13.407], [3.479, 6.107, 12.697], [10.05, 3.697, 20.942], [8.29, 0.935, 22.699], [2.424, 8.223, 18.203], [1.304, 6.184, 22.705], [1.296, 10.064, 21.228], [1.804, 1.867, 12.654], [3.052, 6.228, 20.749], [3.046, 8.952, 20.947], [10.047, 6.224, 20.752], [8.299, 6.184, 22.707], [4.196, 1.271, 17.412], [6.612, 5.4, 18.476], [6.546, 0.974, 20.743], [4.799, 8.622, 22.755], [6.548, 7.476, 22.334], [3.155, 6.127, 16.744], [7.986, 5.27, 16.684], [10.048, 7.48, 22.331], [4.748, 5.177, 19.076], [4.772, 10.099, 19.12], [6.545, 2.227, 22.327], [8.299, 4.814, 21.234], [4.798, 6.181, 22.711], [9.917, 0.054, 14.594], [8.334, 4.93, 19.223], [1.018, 9.893, 12.755], [7.878, 8.3, 16.218], [7.607, 8.32, 17.774], [6.069, 5.032, 12.142], [9.294, 8.865, 12.843], [4.577, 0.601, 15.315], [4.097, 2.424, 14.22], [2.101, 7.712, 16.069], [10.43, 9.389, 13.748], [6.373, 7.39, 17.995], [0.376, 8.263, 14.639], [10.397, 3.536, 13.805]]}, "run_times": ["melt and quench of 2 cells with the learned potential PET-MAD, 64 runs (156 atoms): 1,892 to 5,159 s each on 4 vCPUs (AMD EPYC, Intel Xeon).", "r²SCAN relaxation in VASP, 128 runs (156 atoms): 728 to 9,802 s each on 16 vCPUs (AMD EPYC, Intel Xeon).", "HSE06 single point in VASP, 4 runs (156 atoms): 1,035 to 1,265 s each on 16 vCPUs (AMD EPYC, Intel Xeon)."]}